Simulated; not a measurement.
{"formula": "KPb2(CO3)2F", "space_group": "P6_3/mmc", "property": "one free layer's structure and bands, and the energy to peel it off the crystal", "method": {"name": "r²SCAN+rVV10, with HSE06 for the gap that is marked so", "program": "dft", "known_error": "In our tests its exfoliation energies lay within the wide scatter of measurements for three crystals and 35% under the one measurement for a fourth, the gaps of 11 monolayers were on average a fifth narrower than tunnelling spectra give on a substrate (which itself narrows them), and the ionisation energies of three dichalcogenides were within 0.15 eV of the usual values on a substrate, so that with the narrow gaps their affinities came out 0.4 to 0.6 eV too large, while wide-gap BN's ionisation energy was 1.5 eV too small. Those tests were all without HSE06."}, "notes": ["The layer's other figures leave out spin–orbit coupling.", "The shortest contact between the crystal's layers is C–C.", "The layer was relaxed with about 14 Å of vacuum between its images, keeping its symmetry, and wasn't tested for distortions or unstable vibrations. Its cell is converged to about 0.3% by its stress, with any steps made between relaxations in fixed cells.", "The space group and the ground state are the bulk crystal's, as are the sizes of the errors in the later notes, though their warnings about the method hold for the layer too.", "The remaining notes are on the crystal's structure and ground state.", "The gap in r²SCAN+rVV10 is typically 20 to 30% too narrow, by our tests.", "With spin–orbit coupling a gap in r²SCAN+rVV10 is usually too narrow, so it needn't be nearer the real one than the gap without."], "caution": "Some of these results are doubtful; see the notes after them.", "values": {"exfoliation_energy_meV_per_Å2": 40.4, "exfoliation_energy_meV_per_atom": 81, "layer_band_gap_eV": 3.71, "layer_gap_is_direct": true, "layer_valence_top_at": "Γ", "layer_conduction_bottom_at": "Γ", "layer_band_gap_hse06_eV": 4.42, "layer_band_gap_with_spin_orbit_eV": 3.52, "layer_ionisation_energy_eV": 5.47, "layer_electron_affinity_eV": 1.76, "layer_magnetic_order": "none", "layer_thickness_between_outermost_nuclei_Å": 4.6, "layer_strain_when_freed_percent": -0.9, "layer_spacing_in_the_crystal_Å": 6.88, "shortest_contact_between_layers_Å": 2.91}, "structure": {"free_layer": {"layer_group_in_its_standard_setting": "p-6m2", "cell": {"a": 5.222, "b": 5.222, "gamma": 120.0}, "columns": ["element", "x", "y", "height_Å"], "atoms": [["K", 0.3333, 0.6667, 0.0], ["Pb", 0.0, 0.0, -2.298], ["Pb", 0.0, 0.0, 2.298], ["C", 0.6667, 0.3333, -1.97], ["C", 0.6667, 0.3333, 1.97], ["O", 0.5245, 0.049, -1.979], ["O", 0.5245, 0.4755, -1.979], ["O", 0.951, 0.4755, -1.979], ["O", 0.5245, 0.049, 1.979], ["O", 0.5245, 0.4755, 1.979], ["O", 0.951, 0.4755, 1.979], ["F", 0.0, 0.0, 0.0]], "relaxed_in": "r²SCAN+rVV10"}, "bulk_crystal": {"cell": {"a": 5.272, "c": 13.755}, "sites": [["K", "2c", "1/3", "2/3", 0.25], ["Pb", "4f", "1/3", "2/3", 0.5803], ["C", "4e", 0, 0, 0.1057], ["O", "12k", 0.141, 0.282, 0.1052], ["F", "2d", "1/3", "2/3", 0.75]], "relaxed_in": "r²SCAN+rVV10", "starting_structure": "a measured one from the Crystallography Open Database"}}, "ground_state": {"method": "r²SCAN+rVV10", "program": "dft", "energy_above_hull_meV_per_atom": 0, "magnetic_order": "none"}, "notes_on_the_results": {"notes": ["Where the edges lie is less sure than the gap, since other valleys may come close.", "In HSE06, by the DFT code, at the same positions and without spin–orbit coupling, the layer's gap is 4.42 eV, indirect by 0.20 eV. The crystal's gap in HSE06 is 4.47 eV.", "In the DFT code's r²SCAN+rVV10, the layer's gap is 3.52 eV with spin–orbit coupling and 3.71 eV without."]}, "run_times": {"this_property": ["r²SCAN+rVV10 single point, 5 runs: from 5 s (12 atoms, 25 k-points, cell with vacuum) to 18 s (24 atoms, 50 k-points) on 4 vCPUs, summing to 60 s.", "r²SCAN+rVV10 relaxation in a fixed cell (12 atoms, 25 k-points, cell with vacuum, 5 steps): 4 s on one H100 GPU.", "r²SCAN+rVV10 relaxation in a fixed cell, 2 runs (12 atoms, 25 k-points, cell with vacuum, 5 steps): 10 to 13 s each on 4 vCPUs (Intel Xeon 6975P-C).", "r²SCAN+rVV10 single point with band energies, 2 runs (12 atoms, 25 k-points, bands at 38 k-points, cell with vacuum): 9 to 15 s each on 16 vCPUs (AMD EPYC).", "r²SCAN+rVV10 single point with band energies, 2 runs (12 atoms, 25 k-points, bands at 3 k-points, cell with vacuum): 8 to 13 s each on 4 vCPUs (AMD EPYC).", "HSE06 single point with band energies, 2 runs: 21 s (12 atoms, 16 k-points, bands at 3 k-points, cell with vacuum) and 25 s (24 atoms, 32 k-points, bands at 1 k-point) on 16 vCPUs (AMD EPYC).", "r²SCAN+rVV10+SOC single point with band energies, 2 runs (12 atoms, 32 k-points, cell with vacuum): 19 s (with a search for the band edges over many further k-points) and 25 s (bands at 8 k-points) on 16 vCPUs (AMD EPYC).", "Together these used 37 vCPU-minutes and 4 s of an H100."]}}